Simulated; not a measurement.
{"formula": "V5WMo2", "space_group": "Pbam", "property": "orbital make-up of the electronic states", "method": {"name": "r²SCAN, with Löwdin's projections of the states", "program": "our DFT code", "known_error": "In our tests on 61 crystals, our DFT code and VASP agreed within 0.05 eV on a centre and 1 point on a share nine times in ten, but another choice of orbitals often changes a share by 10 to 60% of itself, and typically moves a centre by 0.1 eV, or by 0.3 for an early metal's d and 0.7 for a metal's p."}, "notes": ["Our DFT code projects the states on free atoms' orbitals, made orthogonal by Löwdin's method, and our own script averages over energy, so counts and shares are approximate.", "A shell's centre is the mean energy of the middle 80% of its filled states, over all its element's atoms, and its marks are the means around their 10% and 90% points. Its count includes its share of the bonds, so a formally empty shell has one too.", "Energies are from the Fermi level, and states are counted down to −17 eV. A shell may have gaps between its marks, so its centre is a mean and needn't be a level. Weight in a distant band can pull a mark far out, and the centre too.", "Densities of states are of both spins, and are converged to about 5%, except beside narrow peaks and in dips. Those at the Fermi level are averaged over about 0.1 eV, so beside a steep edge they take in its tail.", "The rest of the states lies in shells that aren't named, such as most elements' outer s, or in no orbital, as between the atoms. Most metals' empty p shells aren't projected on, so their neighbours' counts and shares take in part of that weight.", "These states are calculated without spin–orbit coupling, which would split W 5d."], "values": {"filled_shells": {"V 3d": {"electrons_per_atom": 3.9, "centre_eV": -1.64, "lower_mark_eV": -3.5, "upper_mark_eV": -0.4}, "W 5d": {"electrons_per_atom": 5.1, "centre_eV": -2.31, "lower_mark_eV": -3.9, "upper_mark_eV": -0.7}, "Mo 4d": {"electrons_per_atom": 5.4, "centre_eV": -2.27, "lower_mark_eV": -3.9, "upper_mark_eV": -0.7}}, "states_at_the_fermi_level_per_eV_per_atom": 0.78, "mean_states_per_eV_per_atom_in_ranges_from_the_fermi_level": {"−1.5 to 0 eV": 1.33, "−0.3 to 0 eV": 0.98, "0 to 0.3 eV": 0.71, "0 to 1.5 eV": 0.8}, "shares_at_the_fermi_level_percent": {"V 3d": 67, "Mo 4d": 12, "W 5d": 6, "the rest": 14}, "states_at_the_fermi_level_per_eV_per_atom_of_its_element": {"V 3d": 0.85, "W 5d": 0.36, "Mo 4d": 0.39}}, "structure": {"cell": {"a": 5.105, "b": 10.096, "c": 4.413}, "sites": [["V", "2a", 0, 0, 0], ["V", "4g", 0.1484, 0.251, 0], ["V", "4h", 0.1666, 0.6152, 0.5], ["W", "2c", 0, 0.5, 0], ["Mo", "4h", 0.1663, 0.8709, 0.5]], "relaxed_in": "r²SCAN", "starting_structure": "a calculated one from the Alexandria database"}, "ground_state": {"method": "r²SCAN", "program": "our DFT code", "energy_above_hull_meV_per_atom": 81, "magnetic_order": "none"}, "notes_on_the_results": {"notes": ["Within 1.5 eV of the Fermi level the density of states, per eV and atom and averaged over about 0.1 eV, is highest (1.56) at −0.70 eV. Within 1.5 eV of the Fermi level it is lowest (0.67) at +0.30 eV."]}, "run_times": {"this_property": ["Our DFT code, r²SCAN single point with density of states (16 atoms, 224 k-points, 1,365-point k-mesh for the density of states): 78 s on 16 vCPUs (Intel Xeon)."]}}